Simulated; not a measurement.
{"formula": "GeAtBr", "space_group": "P3m1", "property": "refractive index and optical absorption", "method": {"name": "r²SCAN with spin–orbit coupling, by independent particles, with the shift that would give HSE06's gap without the coupling, and without excitons, local fields or phonons", "program": "dft", "known_error": "In our tests it missed 15 measured gaps of compounds of Tl, Pb or Bi by 0.4 eV on average, mostly too low, and eight refractive indices were 4% too high."}, "notes": ["Each transition is smeared by 0.1 eV, which limits how well an onset is placed.", "Local fields would lower the index and the absorption most for light polarised perpendicular to its layers. In our tests on four layered semiconductors, that index less the one within the layers was 0.2 to 0.6 too high, so a large birefringence may be half the real one, and a small one many times too small or of the wrong sign.", "The remaining notes are on the crystal's structure and ground state.", "Nearly all the compounds of At from which the hull is built are copies of like elements' compounds, so a missing competing phase is likelier than usual.", "Spin–orbit coupling, left out unless a result names it, is strong in At. In our r²SCAN tests it raised four astatides' formation energies by 0.2 eV per At atom, lowered KAtF₄'s by as much, and narrowed the astatides' gaps by up to 0.9 eV.", "The gap in r²SCAN+rVV10 is typically 20 to 30% too narrow, by our tests.", "With spin–orbit coupling a gap in r²SCAN+rVV10 is usually too narrow, so it needn't be nearer the real one than the gap without."], "caution": "Some of these results are doubtful; see the notes after them.", "structure": {"cell": {"a": 4.174, "c": 6.608}, "sites": [["Ge", "1a", 0, 0, 0], ["At", "1b", "1/3", "2/3", 0.2812], ["Br", "1c", "2/3", "1/3", 0.7665]], "relaxed_in": "r²SCAN+rVV10", "starting_structure": "a guess, made by putting other elements into another crystal's structure, with its cell estimated from like compounds, by learned potentials and a fit to DFT's volumes"}, "values": {"refractive_index_at_long_wavelengths": 2.9, "electronic_permittivity": 8.42, "refractive_index_at_589_nm": 3.54, "refractive_index_at_589_nm_by_polarisation": {"across c": 3.75, "along c": 3.09}, "birefringence_at_long_wavelengths": 0.278, "birefringence_at_589_nm": 0.663, "abbe_number": null, "onset_of_direct_absorption_at_1_per_μm_eV": 2.01, "onset_above_band_gap_eV": 0.15, "onset_of_direct_absorption_at_10_per_μm_eV": 2.41, "direct_absorption_at_589_nm_per_μm": 2.2, "efficiency_of_an_ideal_solar_cell_0.5_μm_thick_by_direct_absorption_percent": 21.3}, "ground_state": {"method": "r²SCAN+rVV10", "program": "dft", "energy_above_hull_meV_per_atom": 15, "magnetic_order": "none"}, "notes_on_the_results": {"notes": ["Every transition is moved up by 0.36 eV, which without the coupling would make the least direct gap 2.39 eV, as in HSE06. The coupling narrows r²SCAN's least direct gap by 0.49 eV, to 1.53 eV, which the shift makes 1.90 eV. It narrows r²SCAN's band gap by 0.50 eV, and the same change turns the 2.36 eV in HSE06 into 1.86 eV.", "The absorption at 589 nm is rough: near that height above the edge, a sum on this k-mesh without the coupling is up to 40% off the converged absorption. The absorption that is given below without the coupling is the converged one.", "The polarisations' onsets lie close together: their spread, from where one reaches 1 per μm to where all do, is 0.04 eV.", "Up to 9 eV, the mean ε₂, smoothed by 0.1 eV, has a peak of 13 at 3.9 eV.", "Light of 589 nm lies above the direct gap, so the index there is the real part of a complex one, which we haven't tested and which can change fast with the wavelength. The mean index rises by 0.4800 from 656 to 486 nm, for an Abbe number of 5.3, which doesn't count, since the crystal absorbs at or near those wavelengths.", "Sunlight (AM1.5G) offers 17.9 mA/cm² above the band gap of 1.86 eV, of which a film 500 nm thick on a mirror, with no reflection at its front, absorbs 14.8. With only the radiative loss of a perfect absorber with that gap, a film's efficiency would be 21.3%.", "Without the coupling, by the same functional and shift, absorption would reach 1 per μm at 2.61 eV, which is 0.25 eV above its band gap of 2.36 eV; the spread between polarisations would be 0.28 eV; the index at 589 nm would be 3.13; a film's efficiency would be 10.8%."]}, "run_times": {"this_property": ["r²SCAN single point, 2 runs (3 atoms): 3 s (144 k-points) and 6 s (450 k-points) on 4 vCPUs (AMD EPYC).", "r²SCAN single point with band energies, 5 runs (3 atoms, 144 k-points): from 4 s (bands at 15 k-points) to 9 s (bands at 104 k-points) on 4 vCPUs (AMD EPYC), summing to 31 s.", "HSE06 single point with band energies (3 atoms, 144 k-points, bands at 3 k-points): 20 s on 16 vCPUs (AMD EPYC).", "r²SCAN+SOC single point with band energies (3 atoms, 144 k-points, with a search for the band edges over many further k-points): 63 s on 4 vCPUs (AMD EPYC).", "r²SCAN+SOC single point with independent-particle optics (3 atoms, 243 k-points, 30,375-point k-mesh for the optics, 36 empty bands): 18 min on 16 vCPUs (AMD EPYC).", "r²SCAN single point with independent-particle optics (3 atoms, 243 k-points, 30,375-point k-mesh for the optics, 18 empty bands): 2.2 min on 16 vCPUs (AMD EPYC).", "r²SCAN single point with independent-particle optics (3 atoms, 240 k-points, 18 empty bands, k·p interpolation between the k-points): 56 s on 4 vCPUs (AMD EPYC).", "Together these used 5.7 vCPU-hours."]}}